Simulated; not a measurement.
{"formula": "Y4CoSb", "space_group": "P2_1/m", "property": "magnetic ground state among collinear orders", "method": {"name": "r²SCAN", "program": "dft", "known_error": "On metals of V to Ni other than oxides and halides in our tests, it told rightly whether a magnet has a net moment or is an antiferromagnet in 82 of 96, made strong magnets' net moments 14% too large on average, and gave moments to 13 of 22 that have no magnetic order. Its competing phases and elements may have used any of our builds. Put on one zero, their energies agreed within 0.13 meV per atom in nine of ten, but about one magnetic run in fifty ended in another state."}, "notes": ["The moments are spins alone, and a site's is that within a sphere whose radius is about 0.4 of its atom's shortest bond.", "A label such as Y1 counts that element's sites, in the structure's order.", "The values with spin–orbit coupling rest on a further run, with no atom moved and the spins started along c. All the others leave it out.", "r²SCAN puts the magnetic metals Cr, Fe and Co too low in energy beside many of their compounds, so one that has been made can seem unstable, most of all where that element is among its competing phases.", "Plain r²SCAN's moments in the antiferromagnetic metals that we tested were about right where the measured ones are large, but 1 to 2 μB too high where those are about 2 μB or less. Plain r²SCAN also gives moments, small or large, to many metals that have no magnetic order."], "caution": "Some of these results are doubtful; see the notes after them.", "values": {"magnetic_order": "antiferromagnetic", "kind_of_order_is_decided_in_this_method": true, "net_moment_μB_per_formula_unit": 0.0, "site_moments_μB": {"Y1": [0.06, -0.06], "Y2": [0.16, -0.16], "Co": [1.14, -1.14]}, "with_spin_orbit": {"sizes_of_spin_moments_μB": {"Y": {"from": 0.02, "to": 0.16}, "Co": 1.14}}, "without_it_on_the_same_k_points": {"sizes_of_spin_moments_μB": {"Y": {"from": 0.02, "to": 0.16}, "Co": 1.14}}, "list_of_orders": [{"order": "the ground state's order (spins opposed in all of the Co–Co pairs at 4.47 Å, none at 4.76 Å and all at 7.67 Å)", "energy_meV_per_magnetic_atom": -78}, {"order": "spins opposed in all of the Co–Co pairs at 4.47 Å, none at 4.76 Å and none at 7.67 Å", "energy_meV_per_magnetic_atom": -45}, {"order": "spins opposed in all of the Co–Co pairs at 4.47 Å, all at 4.76 Å and all at 7.67 Å", "energy_meV_per_magnetic_atom": -35}, {"order": "spins opposed in all of the Co–Co pairs at 4.47 Å, all at 4.76 Å and none at 7.67 Å", "energy_meV_per_magnetic_atom": -28}, {"order": "parallel spins (0.9 μB on Co)", "energy_meV_per_magnetic_atom": 0}]}, "structure": {"cell": {"a": 6.062, "b": 6.534, "c": 8.673, "beta": 110.42}, "sites": [["Y", "2e", 0.0557, 0.25, 0.4009], ["Y", "2e", 0.098, 0.25, 0.8874], ["Y", "4f", 0.4984, 0.5012, 0.2988], ["Co", "2e", 0.768, 0.25, 0.5734], ["Sb", "2e", 0.6978, 0.25, 0.0427]], "relaxed_in": "r²SCAN", "starting_structure": "a calculated one from the Alexandria database"}, "ground_state": {"method": "r²SCAN", "program": "dft", "energy_above_hull_meV_per_atom": 78}, "notes_on_the_results": {"notes": ["By their coarse meshes of k-points, the list's energies can be several meV off.", "Spins are opposed in all of the Co–Co pairs at 4.47 Å and in none at 4.76 Å. The spins form (1 0 −1) layers 2.2 to 3.5 Å apart, two up and two down.", "This is the lowest state found from 19 collinear starts. The list's distances and energies, per Co, are from rougher runs with fewer k-points, on one structure close to the final one. With the two compared states relaxed and with the full k-points, this state lies 48 meV per Co below the state whose large Co spins are parallel. The list leaves out further states, from +1.6 up.", "Parallel spins gain 14.2 meV per Co when they are relaxed from the opposed order's symmetrised structure and larger moments. The comparison of the orders is with that state."]}}